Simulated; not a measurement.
{"formula": "Ag2BiSbSe4", "space_group": "Imma", "property": "point defect", "of": {"defect": "Sn on Sb's site"}, "method": {"name": "HSE06 supercell at one k-point, with the atoms held where r²SCAN left them after a search in PBEsol, and corrected for its size", "program": "VASP 6.6.1, with our DFT code for the band gap and the permittivities, and pydefect 0.10.1 for the correction"}, "notes": ["Charges from +1 to −1 were calculated, in a supercell of 64 atoms whose images lie 11.6 Å apart. There, at one mean-value k-point, away from Γ, VASP relaxed eight defect structures with PBEsol, and then, with r²SCAN, the best at each charge that the defect held. A relaxation stops, often at its first step in the second functional, once it is predicted to gain under 4 meV more in the first or 8 meV in the second, and that gain is counted. One that runs out of steps may have up to 50 meV left. The size correction (after Kumagai and Oba) uses a static permittivity of 80 to over 200 by axis.", "Only the nearest neighbours are listed, so longer bonds may be left out.", "The remaining notes are on the crystal's structure and ground state.", "r²SCAN puts Cu's and Ag's filled d levels too high, so such a compound's gap is typically 0.6 to 1.1 eV too narrow, and can close."], "caution": "Some of these results are doubtful; see the notes after them.", "values": {"host_band_gap_eV": 0.66}, "structure": {"cell": {"a": 8.181, "b": 8.224, "c": 11.604}, "sites": [["Ag", "4a", 0, 0, 0], ["Ag", "4c", 0.25, 0.25, 0.25], ["Bi", "4b", 0, 0, 0.5], ["Sb", "4d", 0.25, 0.25, 0.75], ["Se", "8h", 0, 0.0015, 0.246], ["Se", "8i", 0.2419, 0.25, 0.0007]], "relaxed_in": "r²SCAN", "starting_structure": "a calculated one from the Alexandria database"}, "ground_state": {"method": "r²SCAN", "program": "our DFT code", "energy_above_hull_meV_per_atom": 18, "magnetic_order": "none"}, "notes_on_the_results": {"notes": ["VASP then ran HSE06 on three of the defect's structures and on the perfect cell, with the atoms held. Those are the states that were stable in r²SCAN or might become so, and the hybrid hasn't tested any other charge. The valence-band top is the perfect cell's highest level, moved by r²SCAN's step from its k-point to the true top, and the gap of 0.7 eV is HSE06's by our DFT code. These values leave out spin–orbit coupling, which narrows the ground state's gap by 0.08 eV.", "A charge of +1 isn't counted, since its last carriers may belong to the host, and stay near the defect only in so small a cell. But it may be a real state of the defect.", "As the Fermi level rises through the gap, the defect's charge seems to go from +1 to −1. (+1/−1) isn't settled, and came out 0.18 eV above the valence-band top and 0.48 eV below the conduction-band bottom. It takes more than one electron at once (negative U), and there the charge 0 lies 0.10 eV higher.", "Counting from the valence-band top, the study from r²SCAN's energies, in the same gap, has (0/−1) shallow, under 0.01 eV from the valence-band top by a hydrogen-like model.", "At a charge of −1, it has 6 Se at 3.01 Å, where Sb had 6 Se at 2.91 Å. At a charge of +1, it has 6 Se at 2.79 to 2.89 Å, where Sb had 6 Se at 2.91 Å."], "on_the_method": {"known_error": "Twenty donors' levels were 0.13 eV from measured ones on average, but the eight deeper than 0.1 eV were 0.3 off and the worst 1.2."}}, "run_times": {"this_property": ["Our DFT code, HSE06 single point with band energies (16 atoms, 48 k-points, bands at 9 k-points): 6.2 min on 16 vCPUs (Intel Xeon).", "Our DFT code, HSE06 single point (16 atoms, 48 k-points): 3.6 min on 16 vCPUs (Intel Xeon).", "Our DFT code, r²SCAN single point with band energies (16 atoms, 48 k-points, bands at 4 k-points): 32 s on 4 vCPUs (Intel Xeon).", "Our DFT code, r²SCAN DFPT Γ-point phonons, permittivity and Born charges with their ground state (16 atoms, 72 k-points, 7×7×7 k-mesh for the density and further k-points of its own for the field's response): 9.0 min on 16 vCPUs (Intel Xeon).", "Our DFT code, r²SCAN DFPT Γ-point phonons with their ground state (16 atoms, 6×6×6 k-mesh): 6.0 min on 16 vCPUs (Intel Xeon).", "pydefect, finite-size charge corrections, 10 runs: 2 to 3 s each on 4 vCPUs (AMD EPYC), summing to 22 s.", "Its runs, timed or not, include those on the perfect crystal, and the semilocal search for the defect's structures."]}}